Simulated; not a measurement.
{"formula": "Sc4CoAg3", "space_group": "P4/mmm", "property": "magnetic moments under pressure", "method": {"name": "r²SCAN, from cells of slightly less and more volume with the shape and atoms relaxed, at 0 K", "program": "dft", "known_error": "In our tests of r²SCAN on three strongly magnetic metals, the net moment's fall with pressure was within 12% of the measured one in two of them, but three times too small in YFe₂, and in 29 crystals whose d ln m/d ln V was 1 or more, another meta-GGA found no magnetic order in half, and typically differed by a factor of two in the rest."}, "notes": ["The remaining notes are on the crystal's structure and ground state.", "r²SCAN puts the magnetic metals Cr, Fe and Co too low in energy beside many of their compounds, so one that has been made can seem unstable, most of all where that element is among its competing phases.", "r²SCAN can give a metal moments that are too large, or that the real one lacks, and can choose the wrong order."], "caution": "The crystal's structure or ground state is in some doubt; see the notes after the results.", "values": {"log_moment_slope_with_log_volume": 1.32, "hydrostatic_bulk_modulus_GPa": 90.7}, "structure": {"cell": {"a": 3.302, "c": 13.83}, "sites": [["Sc", "2g", 0, 0, 0.1086], ["Sc", "2g", 0, 0, 0.3705], ["Co", "1c", 0.5, 0.5, 0], ["Ag", "1d", 0.5, 0.5, 0.5], ["Ag", "2h", 0.5, 0.5, 0.2408]], "relaxed_in": "r²SCAN", "starting_structure": "a calculated one from the Alexandria database"}, "ground_state": {"method": "r²SCAN", "program": "dft", "energy_above_hull_meV_per_atom": 12, "magnetic_order": "ferromagnetic", "kind_of_order_is_decided_in_this_method": false}, "notes_on_the_results": {"notes": ["With 2% less and more volume (steps of 0.02 in ln V), and the shape and atoms relaxed, in the same magnetic order, the pressure changes by +1.89 and −1.73 GPa, which is a bulk modulus of 90.7 GPa. Each 1% of volume changes a by 0.34% and c by 0.33%.", "The integral of the spin density's size, which is 0.32 μB per atom, changes by −2.68% when squeezed and by +2.60% when stretched, so d ln m/d ln V is 1.32. The net moment changes by −0.007 and +0.006 μB per formula unit.", "The remaining notes are on the crystal's structure and ground state.", "The magnetic order is undecided, since the lowest states are too close to rank with confidence."]}, "run_times": {"this_property": ["r²SCAN relaxation in a fixed cell, 5 runs (8 atoms, 576 k-points, spin-polarised): from 20 s (1 step) to 59 s (3 steps) on 16 vCPUs (AMD EPYC), summing to 2.4 min."]}}